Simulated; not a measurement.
{"formula": "NaMgF3", "space_group": "Pnma", "property": "the elastic constants, and the bulk, shear and Young's moduli", "method": {"name": "small strains, starting from the crystal as relaxed in MS2", "program": "VASP 6.6.1", "run_in": "MS2", "as_run": ["VASP strained the relaxed crystal, in MS2."], "in_general": "The cell is strained slightly along each independent direction, its atoms are relaxed, and the elastic constants are read from the stresses, in the ground state's own method and magnetic order. The moduli are Hill's means for a dense polycrystal at 0 K. They say how a perfect crystal gives at first, and nothing of when it yields or breaks. Our DFT code, VASP or ABINIT gives the forces and stresses, and our own scripts fit the constants to them. Outside our DFT code they also relax the atoms, and they correct VASP's stress for its cutoff."}, "notes": ["VASP strained the relaxed crystal, in MS2."], "values": {"bulk_modulus_in_GPa": 77, "shear_modulus_in_GPa": 46, "Young's_modulus_in_GPa": 115}, "structure": {"cell": {"a": 5.479, "b": 7.622, "c": 5.323}, "sites": [["Na", "4c", 0.0509, 0.25, 0.4862], ["Mg", "4a", 0, 0, 0], ["F", "4c", 0.469, 0.25, 0.5948], ["F", "8d", 0.2048, 0.5497, 0.7021]], "relaxed_in": "MS2", "starting_structure": "a measured one from the Crystallography Open Database"}, "notes_on_the_results": {"notes": ["Elastic constants in GPa (atoms relaxed under strains of about 1%, x along a and y in the plane of a and b): C₁₁ = 145, C₁₂ = 45.5, C₁₃ = 55.5, C₂₂ = 145, C₂₃ = 38.3, C₃₃ = 129, C₄₄ = 42.1, C₅₅ = 49.2, C₆₆ = 46.7.", "A polycrystal, by Hill's mean: bulk modulus 77.3 GPa, shear modulus 46.0 GPa, Young's modulus 115 GPa, Poisson's ratio 0.25."]}, "run_times": {"this_calculation": ["The learned potential PET-OMat, finite-difference Hessian to precondition DFT's relaxation, 7 runs (20 atoms): 9 to 15 s each on 4 vCPUs (AMD EPYC), summing to 89 s.", "VASP, MS2 relaxation in a fixed cell for the elastic constants, 7 runs (20 atoms, 90 k-points): from 5.2 min (3 steps) to 19 min (11 steps) on 16 vCPUs (AMD EPYC), summing to 94 min.", "Together these used 25 vCPU-hours."]}}